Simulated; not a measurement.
{"formula": "PdSO3", "space_group": "C2/m", "property": "spin–orbit splittings at the band edges", "method": {"name": "r²SCAN with spin–orbit coupling", "program": "dft", "known_error": "In our tests on 11 semiconductors with no atom heavier than tellurium, r²SCAN's split-off energies were typically 5% under the measured ones (in Carrier and Wei, arXiv:cond-mat/0403409), while its gaps are usually too narrow, and its spin splittings have had only one test against measurement (Sakano et al., arXiv:1205.3005)."}, "notes": ["The bands, and so the gap, were made self-consistent with spin–orbit coupling, with no atom moved.", "The crystal has an inversion, which with time reversal keeps every level twofold, so no band's spins are split.", "Coordinates of k are in the reciprocal axes of the conventional cell."], "caution": "The crystal's structure or ground state is in some doubt; see the notes after the results.", "values": {"r²SCAN_gap_without_the_coupling_eV": 0.75, "r²SCAN_gap_with_the_coupling_eV": 0.74, "valence_top_at": "zone-boundary point k = (0, 0, 0.5)", "conduction_bottom_at": "Γ", "valence_spin_splitting_meV": 0, "valence_spin_splitting_coefficient_α_eV_Å": 0, "conduction_spin_splitting_meV": 0, "conduction_spin_splitting_coefficient_α_eV_Å": 0}, "structure": {"cell": {"a": 6.387, "b": 6.996, "c": 6.944, "beta": 116.46}, "sites": [["Pd", "4e", 0.25, 0.25, 0], ["S", "4i", 0.1629, 0, 0.3388], ["O", "4i", 0.1059, 0, 0.854], ["O", "8j", 0.2628, 0.1779, 0.2877]], "relaxed_in": "r²SCAN+rVV10", "starting_structure": "a calculated one from the Alexandria database"}, "ground_state": {"method": "r²SCAN+rVV10", "program": "dft", "energy_above_hull_meV_per_atom": 129, "magnetic_order": "none"}, "notes_on_the_results": {"notes": ["Without the coupling, neither edge is a threefold level that lies clear of the other bands, so no split-off energy is given.", "The remaining notes are on the crystal's structure and ground state.", "Another structure of this formula, one from Alexandria in space group P2_1/m, lies 76 meV per atom below the crystal.", "In our tests on compounds of Rh, Ir, Pd, Pt or Au with oxygen or a halogen, so narrow a gap in r²SCAN+rVV10 was typically 45 to 65% narrower than HSE06's, which may itself be too wide."]}, "run_times": {"this_property": ["r²SCAN single point, 2 runs (10 atoms): 11 s (64 k-points) and 28 s (288 k-points) on 4 vCPUs (Intel Xeon).", "r²SCAN single point with band energies (10 atoms, 175 k-points, bands at 257 k-points): 9 s on 16 vCPUs (Intel Xeon).", "r²SCAN single point with band energies (10 atoms, 175 k-points, bands at 13 k-points): 12 s on 4 vCPUs (Intel Xeon).", "r²SCAN+SOC single point with band energies (10 atoms, 128 k-points, with a search for the band edges over many further k-points): 11 s on 16 vCPUs (Intel Xeon).", "Together these used 8.7 vCPU-minutes."]}}